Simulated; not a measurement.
{"formula": "SrTe3S6", "space_group": "Cmc2_1", "property": "phonon spectrum", "method": {"name": "harmonic phonons by finite displacements in r²SCAN+rVV10", "program": "Our DFT code for the forces and phonopy 4.13 for the interpolation, with our own scripts for the force constants and sums", "known_error": "In our tests of r²SCAN, 11 of 136 crystals with a measured structure had an imaginary mode, and in 7 crystals whose lowest mode was at 20i to 73i cm⁻¹, VASP's lay within 9 cm⁻¹ of it."}, "notes": ["The force constants are from frozen waves at 6 distinct wavevectors, on a superlattice that is at least 14 Å across.", "The LO–TO splitting is from Born charges and ε∞ found by perturbation theory in our DFT code with r²SCAN.", "The optical frequencies at Γ are without the shift of the longitudinal modes.", "The zone's boundary is listed only where a wave doubles the cell.", "The dispersion's lines are in the reciprocal axes of the conventional cell, and run from Γ up to the wave that doubles the primitive cell. A point with * is interpolated, which is least sure for the lowest branches, and can make a real mode imaginary. At ζ = 0 the longitudinal modes have their shift for that direction. A mode with * that lies below the lowest calculated one may be the interpolation's own error.", "A negative frequency is an imaginary one.", "Wavevectors q are in the reciprocal axes of the conventional cell. After ≡ comes the shortest equivalent one.", "The values leave out spin–orbit coupling.", "The remaining notes are on the crystal's structure and ground state.", "Without spin–orbit coupling, a narrow gap in r²SCAN+rVV10 of a compound of Sb, Te, Hg or Tl can be too wide as well as too narrow."], "caution": "Some of these results are doubtful; see the notes after them.", "structure": {"cell": {"a": 10.188, "b": 14.487, "c": 7.084}, "sites": [["Sr", "4a", 0, 0.2288, 0], ["Te", "4a", 0, 0.0536, 0.398], ["Te", "8b", 0.1713, 0.4249, 0.6768], ["S", "4a", 0, 0.3159, 0.5465], ["S", "4a", 0, 0.4327, 0.9666], ["S", "8b", 0.1728, 0.0688, 0.8665], ["S", "8b", 0.2078, 0.1954, 0.3229]], "relaxed_in": "r²SCAN+rVV10", "starting_structure": "a calculated one from the Alexandria database"}, "values": {"has_imaginary_modes": true, "most_imaginary_frequency_cm-1": -24, "most_imaginary_at": "q = (1/2, 1/2, 0)", "highest_frequency_cm-1": 355, "optical_frequencies_at_gamma_cm-1": [-21, 13, 38, 50, 52, 59, 60, 61, 65, 67, 71, 77, 84, 89, 92, 95, 99, 101, 105, 109, 112, 114, 116, 130, 138, 139, 141, 144, 147, 151, 153, 173, 174, 178, 184, 190, 197, 208, 214, 215, 218, 228, 229, 234, 236, 241, 244, 249, 256, 265, 270, 309, 311, 339, 342, 344, 352], "highest_longitudinal_frequency_at_gamma_cm-1": 355, "frequencies_at_zone_boundary_cm-1": {"q = (1/2, 1/2, 0)": [-24, 22, 26, 36, 41, 44, 48, 52, 55, 62, 67, 67, 71, 72, 81, 82, 85, 85, 85, 92, 99, 103, 108, 115, 116, 118, 135, 136, 140, 147, 150, 154, 165, 170, 177, 180, 190, 192, 195, 206, 214, 217, 218, 219, 228, 232, 234, 240, 242, 244, 258, 260, 268, 269, 308, 309, 341, 344, 348, 350], "q = (0, 0, 1/2)": [-21, -21, 33, 33, 45, 45, 48, 48, 54, 54, 56, 56, 75, 75, 86, 86, 89, 89, 95, 95, 109, 109, 113, 113, 116, 116, 136, 136, 136, 136, 145, 145, 163, 163, 167, 167, 180, 180, 199, 199, 214, 214, 220, 220, 239, 239, 240, 240, 243, 243, 252, 252, 268, 268, 311, 311, 340, 340, 350, 350], "q = (1, 0, 0) ≡ (0, 1, 0)": [-5, 13, 31, 32, 41, 41, 48, 52, 54, 64, 65, 66, 69, 78, 83, 85, 91, 92, 93, 96, 102, 103, 108, 111, 116, 121, 132, 134, 142, 143, 144, 152, 156, 159, 172, 173, 180, 185, 189, 191, 211, 214, 217, 219, 230, 230, 234, 236, 240, 251, 252, 264, 266, 274, 309, 312, 336, 342, 352, 354], "q = (1/2, 1/2, 1/2)": [7, 7, 37, 37, 47, 47, 50, 50, 57, 57, 65, 65, 70, 70, 79, 79, 85, 85, 92, 92, 100, 100, 109, 109, 111, 111, 135, 135, 144, 144, 155, 155, 161, 161, 187, 187, 189, 189, 196, 196, 212, 212, 218, 218, 231, 231, 239, 239, 243, 243, 253, 253, 266, 266, 308, 308, 343, 343, 346, 346], "q = (1, 0, 1/2) ≡ (0, 1, 1/2)": [23, 23, 32, 32, 46, 46, 46, 46, 55, 55, 66, 66, 76, 76, 80, 80, 88, 88, 99, 99, 114, 114, 116, 116, 118, 118, 136, 136, 138, 138, 147, 147, 165, 165, 168, 168, 179, 179, 201, 201, 215, 215, 216, 216, 232, 232, 235, 235, 246, 246, 256, 256, 267, 267, 309, 309, 339, 339, 349, 349]}, "dispersion_cm-1": {"(ζ, 0, 0)": {"ζ = 0": [-20, 0, 0, 0, 25, 38, 50, 52, 59, 60, 61, 65, 67, 74, 77, 84, 89, 92, 99, 101, 105, 109, 112, 114, 116, 117, 138, 139, 141, 144, 147, 151, 153, 158, 173, 174, 182, 190, 197, 208, 214, 215, 218, 227, 228, 229, 234, 241, 244, 249, 255, 265, 270, 275, 309, 311, 342, 344, 345, 352], "ζ = 5/12*": [-25, 20, 25, 32, 33, 47, 48, 55, 56, 60, 63, 66, 70, 72, 78, 82, 85, 86, 89, 95, 95, 107, 109, 111, 117, 122, 135, 137, 141, 147, 147, 156, 161, 167, 176, 179, 190, 194, 195, 207, 213, 217, 218, 222, 229, 233, 234, 241, 242, 245, 253, 262, 268, 273, 307, 309, 342, 345, 346, 350], "ζ = 1/2*": [-22, 25, 27, 34, 35, 47, 49, 54, 58, 60, 63, 69, 70, 72, 80, 82, 84, 85, 88, 93, 94, 106, 111, 113, 116, 120, 134, 136, 141, 146, 152, 155, 163, 167, 177, 179, 191, 194, 194, 207, 211, 217, 218, 221, 230, 232, 234, 241, 243, 246, 251, 262, 268, 271, 307, 309, 341, 345, 347, 350], "ζ = 1": [-5, 13, 31, 32, 41, 41, 48, 52, 54, 64, 65, 66, 69, 78, 83, 85, 91, 92, 93, 96, 102, 103, 108, 111, 116, 121, 132, 134, 142, 143, 144, 152, 156, 159, 172, 173, 180, 185, 189, 191, 211, 214, 217, 219, 230, 230, 234, 236, 240, 251, 252, 264, 266, 274, 309, 312, 336, 342, 352, 354]}, "(0, ζ, 0)": {"ζ = 0": [-20, 0, 0, 0, 13, 38, 50, 56, 59, 61, 61, 65, 70, 71, 77, 84, 89, 92, 95, 101, 101, 105, 112, 114, 115, 119, 130, 138, 139, 141, 144, 149, 151, 153, 173, 174, 178, 184, 191, 197, 213, 214, 215, 218, 229, 233, 236, 241, 244, 246, 249, 256, 265, 275, 309, 314, 339, 342, 352, 352], "ζ = 5/12*": [-31, 11, 16, 29, 32, 40, 50, 53, 55, 60, 62, 67, 69, 73, 81, 83, 89, 91, 96, 101, 103, 104, 108, 113, 116, 118, 131, 136, 140, 142, 146, 150, 153, 154, 172, 173, 182, 184, 190, 196, 211, 215, 216, 217, 230, 232, 236, 239, 242, 249, 250, 260, 265, 275, 309, 313, 338, 342, 351, 354], "ζ = 1/2*": [-30, 11, 19, 33, 34, 41, 50, 52, 53, 61, 62, 67, 69, 75, 82, 83, 89, 92, 95, 101, 102, 104, 108, 112, 116, 117, 132, 135, 140, 142, 146, 151, 153, 154, 171, 172, 182, 184, 190, 196, 211, 214, 217, 217, 230, 232, 236, 238, 241, 249, 250, 261, 265, 275, 309, 312, 337, 342, 351, 354], "ζ = 1": [-5, 13, 31, 32, 41, 41, 48, 52, 54, 64, 65, 66, 69, 78, 83, 85, 91, 92, 93, 96, 102, 103, 108, 111, 116, 121, 132, 134, 142, 143, 144, 152, 156, 159, 172, 173, 180, 185, 189, 191, 211, 214, 217, 219, 230, 230, 234, 236, 240, 251, 252, 264, 266, 274, 309, 312, 336, 342, 352, 354]}, "(0, 0, ζ)": {"ζ = 0": [-20, 0, 0, 0, 13, 38, 50, 52, 60, 60, 61, 67, 71, 73, 84, 85, 89, 92, 95, 99, 101, 108, 109, 112, 114, 116, 130, 138, 139, 141, 145, 147, 151, 160, 173, 174, 178, 184, 190, 208, 208, 215, 218, 222, 228, 234, 236, 241, 244, 249, 256, 261, 270, 270, 311, 311, 339, 342, 344, 355], "ζ = 1/4*": [-18, -18, 20, 27, 34, 36, 47, 50, 56, 59, 61, 64, 70, 76, 82, 84, 91, 92, 96, 104, 104, 107, 110, 112, 114, 115, 130, 136, 138, 141, 146, 147, 154, 162, 172, 173, 174, 183, 192, 205, 215, 215, 216, 222, 229, 237, 237, 240, 244, 250, 254, 256, 268, 269, 311, 311, 339, 341, 346, 354], "ζ = 11/24*": [-21, -20, 32, 34, 44, 46, 47, 47, 54, 55, 56, 57, 74, 75, 85, 87, 88, 90, 94, 96, 108, 109, 113, 114, 115, 116, 134, 135, 136, 137, 145, 146, 161, 165, 166, 168, 178, 181, 198, 200, 214, 214, 219, 220, 238, 238, 239, 241, 242, 245, 252, 253, 268, 268, 311, 311, 340, 340, 349, 351], "ζ = 1/2": [-21, -21, 33, 33, 45, 45, 48, 48, 54, 54, 56, 56, 75, 75, 86, 86, 89, 89, 95, 95, 109, 109, 113, 113, 116, 116, 136, 136, 136, 136, 145, 145, 163, 163, 167, 167, 180, 180, 199, 199, 214, 214, 220, 220, 239, 239, 240, 240, 243, 243, 252, 252, 268, 268, 311, 311, 340, 340, 350, 350]}}, "density_of_states": {"bin_width_cm-1": 20, "percent_of_modes": [2, 5, 9, 9, 9, 9, 5, 7, 6, 5, 8, 6, 7, 4, 0, 3, 1, 6], "percent_imaginary": 1.1}, "mean_frequency_cm-1": null, "zero_point_energy_meV_per_atom": null, "vibrational_entropy_J_per_K_mol_atoms": null, "isochoric_heat_capacity_J_per_K_mol_atoms": null}, "ground_state": {"method": "r²SCAN+rVV10", "program": "our DFT code", "energy_above_hull_meV_per_atom": 79, "magnetic_order": "none"}, "notes_on_the_results": {"notes": ["There are imaginary modes at 4 of the 6 wavevectors that were calculated. The lowest calculated mode is 24i cm⁻¹ at q = (1/2, 1/2, 0). It has 66% of its kinetic energy on Te and 26% on S. Te moves furthest. So the crystal would probably distort at 0 K, unless zero-point motion prevents it. Heat can make such a structure stable, which harmonic phonons can't show.", "The sums over the modes don't count as values, since they need every mode to be real. With every imaginary mode, which is 1.1% of all, taken as a real one of the same size, the sums over the zone give a mean frequency of 158 cm⁻¹, a zero-point energy of 29.4 meV per atom, and at 298 K an entropy of 38.1 and a heat capacity of 23.4 J/(K·mol of atoms). The lowest gap in the spectrum runs from 275 to 307 cm⁻¹."]}, "run_times": {"this_property": ["Our DFT code, r²SCAN+rVV10 single point, 146 runs: from 21 s (20 atoms, 128 k-points) to 3.1 min (40 atoms, 64 k-points) on 16 vCPUs, summing to 2.5 h.", "Our DFT code, r²SCAN DFPT permittivity and Born charges with their ground state (20 atoms, 54 k-points, further k-points of its own for the field's response): 85 s on 16 vCPUs (AMD EPYC).", "phonopy, phonon spectrum and thermal properties from given force constants (20 atoms): 4 s on 4 vCPUs (AMD EPYC).", "phonopy, phonon density of states from given force constants (20 atoms): 3 s on 4 vCPUs (AMD EPYC).", "phonopy, phonon dispersion from given force constants (20 atoms): 2 s on 4 vCPUs (AMD EPYC).", "Together these used 41 vCPU-hours."]}}